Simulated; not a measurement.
{"series": "the step X• + H₂ → X–H + H (X is the site's own atom), at the dangling bonds in a stack of SiO₂ on the polar faces of 4H-SiC (model 4)", "what_changes": "the site", "about": "These values are gathered from the members' own records, and the series may have further members that aren't given here. A pair of members is compared in the methods that have both. The methods disagree on it if two put it in opposite orders, each by more than any stated margin, and it's otherwise too close to tell if one is within that margin. Signs are counted likewise. A percentage is null where the mean size is within the margin. Agreement between methods doesn't show that they're right.", "quantities": [{"quantity": "the barrier from the start, in eV", "methods_and_checks": ["Plane-wave PAW DFT, with waves that fade out about a cutoff of 510 eV and end at 561, the one k-point (¼, ¼, ¼) and 0.01 eV of Gaussian smearing. A learned potential proposed each route, and r²SCAN and HSE06 each relaxed its ends and its elastic band, unless a member's note says otherwise. The other hybrids are single points on HSE06's path, and the other functionals on r²SCAN's. Each member has its own lowest route, so the partner atoms can differ, as well as what the series changes. A route has a start and an end. Each is this route's own local minimum, with the reactants or the products side by side, and their lowest form can lie well under it. A site alone was relaxed once from the clean stack's structure, with no search for lower forms. Against 10 measured activation energies of H₂'s reaction with dangling bonds and of the H's loss, with zero-point terms, HSE06 was 0.35 eV off on average (16% of their size). That missed our marks, but beat predicting no change between like cases. The others' mean misses were: HISS 0.36 eV (17%), r²SCAN 0.39 eV (18%). At the Si and Ge of a channel, its barriers counted from H₂ in the gas were on average 0.33 eV too low (21%), and its energies to free an H atom 0.48 eV too high (18%). Some of the measured barriers count from H₂ dissolved in the oxide, which could move that first error by 0.1 eV (6%) either way. Those are all in Si, SiGe, SiC or SiO₂, and no other material's, passivant's or step's energy was checked."], "members": [{"member": "a dangling bond on C, backed by three C (a C on a Si site of the top layer), at H183, 0.9 Å into the 4H-SiC from interface 1, the Si face, (0001), of 4H-SiC under SiO₂", "HSE06": 0.56, "HISS": 0.62, "LC-ωPBE": 0.6, "r²SCAN": 0.56, "r²SCAN+rVV10": 0.55, "RPBE": 0.6}, {"member": "a dangling bond on C, backed by three Si (a C adatom on the hollow site), at H182, 0.5 Å into the amorphous SiO₂ from interface 1, the Si face, (0001), of 4H-SiC under SiO₂", "note": "In HSE06 and r²SCAN the H that is given off ends bonded to Si171, and not as a free atom.", "HSE06": 0.41, "HISS": 0.51, "LC-ωPBE": 0.52, "r²SCAN": 0.43, "r²SCAN+rVV10": 0.44, "RPBE": 0.39}, {"member": "a dangling bond on C, backed by three Si, at H184, 0.7 Å into the 4H-SiC from interface 2, the C face, (000-1), of 4H-SiC under SiO₂", "HSE06": 0.4, "HISS": 0.49, "LC-ωPBE": 0.47, "r²SCAN": 0.41, "r²SCAN+rVV10": 0.4, "RPBE": 0.45}, {"member": "a dangling bond on C, backed by three Si, at H185, 0.8 Å into the 4H-SiC from interface 2, the C face, (000-1), of 4H-SiC under SiO₂", "HSE06": 0.39, "HISS": 0.5, "LC-ωPBE": 0.47, "r²SCAN": 0.41, "r²SCAN+rVV10": 0.41, "RPBE": 0.38}, {"member": "a dangling bond on C, backed by three Si, at H187, 0.8 Å into the 4H-SiC from interface 2, the C face, (000-1), of 4H-SiC under SiO₂", "note": "In r²SCAN another route's end, with the products placed otherwise, lies 0.27 eV under this one's, so the barrier from there is that much higher.", "HSE06": 0.1, "HISS": 0.19, "LC-ωPBE": 0.16, "r²SCAN": 0.12, "r²SCAN+rVV10": 0.11, "RPBE": 0.09}, {"member": "a dangling bond on C, backed by three Si, at H188, 0.8 Å into the 4H-SiC from interface 2, the C face, (000-1), of 4H-SiC under SiO₂", "HSE06": 0.57, "HISS": 0.68, "LC-ωPBE": 0.64, "r²SCAN": 0.61, "r²SCAN+rVV10": 0.61, "RPBE": 0.59}, {"member": "a dangling bond on C, backed by three Si, at H189, 0.8 Å into the 4H-SiC from interface 2, the C face, (000-1), of 4H-SiC under SiO₂", "note": "In r²SCAN another route's start, with the reactants placed otherwise, lies 0.62 eV under this one's, so the barrier from there is that much higher. In r²SCAN another route's end, with the products placed otherwise, lies 0.21 eV under this one's, so the barrier from there is that much higher.", "HSE06": 0.12, "HISS": 0.22, "LC-ωPBE": 0.22, "r²SCAN": 0.11, "r²SCAN+rVV10": 0.11, "RPBE": 0.05}], "agreement": {"margin": 0.05, "all methods": {"on_each_member's_sign": {"agree": 6, "disagree": 0, "too_close_to_tell": 1}, "on_each_pair's_order": {"agree": 16, "disagree": 0, "too_close_to_tell": 5}}, "HISS against HSE06": {"on_each_member's_sign": {"agree": 7, "disagree": 0}, "on_each_pair's_order": {"agree": 16, "disagree": 0, "too_close_to_tell": 5}, "mean_difference": 0.0943, "mean_absolute_difference_as_percent_of_the_mean_size": 25.9, "mean_absolute_difference_in_changes_between_members_as_percent_of_their_mean_size": 8.7}, "LC-ωPBE against HSE06": {"on_each_member's_sign": {"agree": 7, "disagree": 0}, "on_each_pair's_order": {"agree": 16, "disagree": 0, "too_close_to_tell": 5}, "mean_difference": 0.0757, "mean_absolute_difference_as_percent_of_the_mean_size": 20.8, "mean_absolute_difference_in_changes_between_members_as_percent_of_their_mean_size": 13.0}, "r²SCAN against HSE06": {"on_each_member's_sign": {"agree": 7, "disagree": 0}, "on_each_pair's_order": {"agree": 16, "disagree": 0, "too_close_to_tell": 5}, "mean_difference": 0.0143, "mean_absolute_difference_as_percent_of_the_mean_size": 4.7, "mean_absolute_difference_in_changes_between_members_as_percent_of_their_mean_size": 8.7}, "r²SCAN+rVV10 against HSE06": {"on_each_member's_sign": {"agree": 7, "disagree": 0}, "on_each_pair's_order": {"agree": 16, "disagree": 0, "too_close_to_tell": 5}, "mean_difference": 0.0114, "mean_absolute_difference_as_percent_of_the_mean_size": 4.7, "mean_absolute_difference_in_changes_between_members_as_percent_of_their_mean_size": 10.8}, "RPBE against HSE06": {"on_each_member's_sign": {"agree": 6, "disagree": 0, "too_close_to_tell": 1}, "on_each_pair's_order": {"agree": 16, "disagree": 0, "too_close_to_tell": 5}, "mean_difference": 0.0, "mean_absolute_difference_as_percent_of_the_mean_size": 8.6, "mean_absolute_difference_in_changes_between_members_as_percent_of_their_mean_size": 22.1}}}, {"quantity": "the reverse barrier, in eV", "methods_and_checks": ["Plane-wave PAW DFT, with waves that fade out about a cutoff of 510 eV and end at 561, the one k-point (¼, ¼, ¼) and 0.01 eV of Gaussian smearing. A learned potential proposed each route, and r²SCAN and HSE06 each relaxed its ends and its elastic band, unless a member's note says otherwise. The other hybrids are single points on HSE06's path, and the other functionals on r²SCAN's. Each member has its own lowest route, so the partner atoms can differ, as well as what the series changes. A route has a start and an end. Each is this route's own local minimum, with the reactants or the products side by side, and their lowest form can lie well under it. A site alone was relaxed once from the clean stack's structure, with no search for lower forms. Against 10 measured activation energies of H₂'s reaction with dangling bonds and of the H's loss, with zero-point terms, HSE06 was 0.35 eV off on average (16% of their size). That missed our marks, but beat predicting no change between like cases. The others' mean misses were: HISS 0.36 eV (17%), r²SCAN 0.39 eV (18%). At the Si and Ge of a channel, its barriers counted from H₂ in the gas were on average 0.33 eV too low (21%), and its energies to free an H atom 0.48 eV too high (18%). Some of the measured barriers count from H₂ dissolved in the oxide, which could move that first error by 0.1 eV (6%) either way. Those are all in Si, SiGe, SiC or SiO₂, and no other material's, passivant's or step's energy was checked."], "members": [{"member": "a dangling bond on C, backed by three C (a C on a Si site of the top layer), at H183, 0.9 Å into the 4H-SiC from interface 1, the Si face, (0001), of 4H-SiC under SiO₂", "HSE06": 0.18, "HISS": 0.28, "LC-ωPBE": 0.33, "r²SCAN": 0.1, "r²SCAN+rVV10": 0.11, "RPBE": 0.07}, {"member": "a dangling bond on C, backed by three Si (a C adatom on the hollow site), at H182, 0.5 Å into the amorphous SiO₂ from interface 1, the Si face, (0001), of 4H-SiC under SiO₂", "note": "In HSE06 and r²SCAN the H that is given off ends bonded to Si171, and not as a free atom.", "HSE06": 2.73, "HISS": 3.05, "LC-ωPBE": 3.12, "r²SCAN": 2.66, "r²SCAN+rVV10": 2.64, "RPBE": 2.39}, {"member": "a dangling bond on C, backed by three Si, at H184, 0.7 Å into the 4H-SiC from interface 2, the C face, (000-1), of 4H-SiC under SiO₂", "HSE06": 0.34, "HISS": 0.44, "LC-ωPBE": 0.51, "r²SCAN": 0.24, "r²SCAN+rVV10": 0.25, "RPBE": 0.21}, {"member": "a dangling bond on C, backed by three Si, at H185, 0.8 Å into the 4H-SiC from interface 2, the C face, (000-1), of 4H-SiC under SiO₂", "HSE06": 0.36, "HISS": 0.47, "LC-ωPBE": 0.53, "r²SCAN": 0.3, "r²SCAN+rVV10": 0.31, "RPBE": 0.2}, {"member": "a dangling bond on C, backed by three Si, at H187, 0.8 Å into the 4H-SiC from interface 2, the C face, (000-1), of 4H-SiC under SiO₂", "note": "In r²SCAN another route's end, with the products placed otherwise, lies 0.27 eV under this one's, so the barrier from there is that much higher.", "HSE06": 0.21, "HISS": 0.31, "LC-ωPBE": 0.37, "r²SCAN": 0.15, "r²SCAN+rVV10": 0.16, "RPBE": 0.05}, {"member": "a dangling bond on C, backed by three Si, at H188, 0.8 Å into the 4H-SiC from interface 2, the C face, (000-1), of 4H-SiC under SiO₂", "HSE06": 0.59, "HISS": 0.71, "LC-ωPBE": 0.76, "r²SCAN": 0.54, "r²SCAN+rVV10": 0.56, "RPBE": 0.43}, {"member": "a dangling bond on C, backed by three Si, at H189, 0.8 Å into the 4H-SiC from interface 2, the C face, (000-1), of 4H-SiC under SiO₂", "note": "In r²SCAN another route's start, with the reactants placed otherwise, lies 0.62 eV under this one's, so the barrier from there is that much higher. In r²SCAN another route's end, with the products placed otherwise, lies 0.21 eV under this one's, so the barrier from there is that much higher.", "HSE06": 0.49, "HISS": 0.54, "LC-ωPBE": 0.62, "r²SCAN": 0.44, "r²SCAN+rVV10": 0.45, "RPBE": 0.41}], "agreement": {"margin": 0.05, "all methods": {"on_each_member's_sign": {"agree": 6, "disagree": 0, "too_close_to_tell": 1}, "on_each_pair's_order": {"agree": 18, "disagree": 0, "too_close_to_tell": 3}}, "HISS against HSE06": {"on_each_member's_sign": {"agree": 7, "disagree": 0}, "on_each_pair's_order": {"agree": 19, "disagree": 0, "too_close_to_tell": 2}, "mean_difference": 0.129, "mean_absolute_difference_as_percent_of_the_mean_size": 18.4, "mean_absolute_difference_in_changes_between_members_as_percent_of_their_mean_size": 10.0}, "LC-ωPBE against HSE06": {"on_each_member's_sign": {"agree": 7, "disagree": 0}, "on_each_pair's_order": {"agree": 19, "disagree": 0, "too_close_to_tell": 2}, "mean_difference": 0.191, "mean_absolute_difference_as_percent_of_the_mean_size": 27.3, "mean_absolute_difference_in_changes_between_members_as_percent_of_their_mean_size": 9.7}, "r²SCAN against HSE06": {"on_each_member's_sign": {"agree": 7, "disagree": 0}, "on_each_pair's_order": {"agree": 19, "disagree": 0, "too_close_to_tell": 2}, "mean_difference": -0.0671, "mean_absolute_difference_as_percent_of_the_mean_size": 9.6, "mean_absolute_difference_in_changes_between_members_as_percent_of_their_mean_size": 2.6}, "r²SCAN+rVV10 against HSE06": {"on_each_member's_sign": {"agree": 7, "disagree": 0}, "on_each_pair's_order": {"agree": 19, "disagree": 0, "too_close_to_tell": 2}, "mean_difference": -0.06, "mean_absolute_difference_as_percent_of_the_mean_size": 8.6, "mean_absolute_difference_in_changes_between_members_as_percent_of_their_mean_size": 3.5}, "RPBE against HSE06": {"on_each_member's_sign": {"agree": 6, "disagree": 0, "too_close_to_tell": 1}, "on_each_pair's_order": {"agree": 18, "disagree": 0, "too_close_to_tell": 3}, "mean_difference": -0.163, "mean_absolute_difference_as_percent_of_the_mean_size": 23.3, "mean_absolute_difference_in_changes_between_members_as_percent_of_their_mean_size": 10.6}}}, {"quantity": "the reaction energy, in eV", "methods_and_checks": ["Plane-wave PAW DFT, with waves that fade out about a cutoff of 510 eV and end at 561, the one k-point (¼, ¼, ¼) and 0.01 eV of Gaussian smearing. A learned potential proposed each route, and r²SCAN and HSE06 each relaxed its ends and its elastic band, unless a member's note says otherwise. The other hybrids are single points on HSE06's path, and the other functionals on r²SCAN's. Each member has its own lowest route, so the partner atoms can differ, as well as what the series changes. A route has a start and an end. Each is this route's own local minimum, with the reactants or the products side by side, and their lowest form can lie well under it. A site alone was relaxed once from the clean stack's structure, with no search for lower forms. Against 10 measured activation energies of H₂'s reaction with dangling bonds and of the H's loss, with zero-point terms, HSE06 was 0.35 eV off on average (16% of their size). That missed our marks, but beat predicting no change between like cases. The others' mean misses were: HISS 0.36 eV (17%), r²SCAN 0.39 eV (18%). At the Si and Ge of a channel, its barriers counted from H₂ in the gas were on average 0.33 eV too low (21%), and its energies to free an H atom 0.48 eV too high (18%). Some of the measured barriers count from H₂ dissolved in the oxide, which could move that first error by 0.1 eV (6%) either way. Those are all in Si, SiGe, SiC or SiO₂, and no other material's, passivant's or step's energy was checked."], "members": [{"member": "a dangling bond on C, backed by three C (a C on a Si site of the top layer), at H183, 0.9 Å into the 4H-SiC from interface 1, the Si face, (0001), of 4H-SiC under SiO₂", "HSE06": 0.38, "HISS": 0.34, "LC-ωPBE": 0.27, "r²SCAN": 0.46, "r²SCAN+rVV10": 0.44, "RPBE": 0.53}, {"member": "a dangling bond on C, backed by three Si (a C adatom on the hollow site), at H182, 0.5 Å into the amorphous SiO₂ from interface 1, the Si face, (0001), of 4H-SiC under SiO₂", "note": "In HSE06 and r²SCAN the H that is given off ends bonded to Si171, and not as a free atom.", "HSE06": -2.32, "HISS": -2.54, "LC-ωPBE": -2.6, "r²SCAN": -2.23, "r²SCAN+rVV10": -2.21, "RPBE": -2.0}, {"member": "a dangling bond on C, backed by three Si, at H184, 0.7 Å into the 4H-SiC from interface 2, the C face, (000-1), of 4H-SiC under SiO₂", "HSE06": 0.06, "HISS": 0.05, "LC-ωPBE": -0.04, "r²SCAN": 0.17, "r²SCAN+rVV10": 0.15, "RPBE": 0.24}, {"member": "a dangling bond on C, backed by three Si, at H185, 0.8 Å into the 4H-SiC from interface 2, the C face, (000-1), of 4H-SiC under SiO₂", "HSE06": 0.03, "HISS": 0.02, "LC-ωPBE": -0.06, "r²SCAN": 0.12, "r²SCAN+rVV10": 0.1, "RPBE": 0.18}, {"member": "a dangling bond on C, backed by three Si, at H187, 0.8 Å into the 4H-SiC from interface 2, the C face, (000-1), of 4H-SiC under SiO₂", "note": "In r²SCAN another route's end, with the products placed otherwise, lies 0.27 eV under this one's, so the barrier from there is that much higher.", "HSE06": -0.1, "HISS": -0.11, "LC-ωPBE": -0.2, "r²SCAN": -0.04, "r²SCAN+rVV10": -0.05, "RPBE": 0.04}, {"member": "a dangling bond on C, backed by three Si, at H188, 0.8 Å into the 4H-SiC from interface 2, the C face, (000-1), of 4H-SiC under SiO₂", "HSE06": -0.02, "HISS": -0.03, "LC-ωPBE": -0.12, "r²SCAN": 0.06, "r²SCAN+rVV10": 0.05, "RPBE": 0.15}, {"member": "a dangling bond on C, backed by three Si, at H189, 0.8 Å into the 4H-SiC from interface 2, the C face, (000-1), of 4H-SiC under SiO₂", "note": "In r²SCAN another route's start, with the reactants placed otherwise, lies 0.62 eV under this one's, so the barrier from there is that much higher. In r²SCAN another route's end, with the products placed otherwise, lies 0.21 eV under this one's, so the barrier from there is that much higher.", "HSE06": -0.37, "HISS": -0.32, "LC-ωPBE": -0.4, "r²SCAN": -0.33, "r²SCAN+rVV10": -0.34, "RPBE": -0.35}], "agreement": {"margin": 0.05, "all methods": {"on_each_member's_sign": {"agree": 3, "disagree": 2, "too_close_to_tell": 2}, "on_each_pair's_order": {"agree": 19, "disagree": 0, "too_close_to_tell": 2}}, "HISS against HSE06": {"on_each_member's_sign": {"agree": 4, "disagree": 0, "too_close_to_tell": 3}, "on_each_pair's_order": {"agree": 19, "disagree": 0, "too_close_to_tell": 2}, "mean_difference": -0.0357, "mean_absolute_difference_as_percent_of_the_mean_size": 10.7, "mean_absolute_difference_in_changes_between_members_as_percent_of_their_mean_size": 9.6}, "LC-ωPBE against HSE06": {"on_each_member's_sign": {"agree": 4, "disagree": 0, "too_close_to_tell": 3}, "on_each_pair's_order": {"agree": 19, "disagree": 0, "too_close_to_tell": 2}, "mean_difference": -0.116, "mean_absolute_difference_as_percent_of_the_mean_size": 24.7, "mean_absolute_difference_in_changes_between_members_as_percent_of_their_mean_size": 8.7}, "r²SCAN against HSE06": {"on_each_member's_sign": {"agree": 4, "disagree": 0, "too_close_to_tell": 3}, "on_each_pair's_order": {"agree": 19, "disagree": 0, "too_close_to_tell": 2}, "mean_difference": 0.0786, "mean_absolute_difference_as_percent_of_the_mean_size": 16.8, "mean_absolute_difference_in_changes_between_members_as_percent_of_their_mean_size": 3.1}, "r²SCAN+rVV10 against HSE06": {"on_each_member's_sign": {"agree": 4, "disagree": 0, "too_close_to_tell": 3}, "on_each_pair's_order": {"agree": 19, "disagree": 0, "too_close_to_tell": 2}, "mean_difference": 0.0686, "mean_absolute_difference_as_percent_of_the_mean_size": 14.6, "mean_absolute_difference_in_changes_between_members_as_percent_of_their_mean_size": 3.6}, "RPBE against HSE06": {"on_each_member's_sign": {"agree": 4, "disagree": 0, "too_close_to_tell": 3}, "on_each_pair's_order": {"agree": 19, "disagree": 0, "too_close_to_tell": 2}, "mean_difference": 0.161, "mean_absolute_difference_as_percent_of_the_mean_size": 34.5, "mean_absolute_difference_in_changes_between_members_as_percent_of_their_mean_size": 11.0}}}, {"quantity": "the top's height over the separated reactants, with the site neutral, any molecule in the gas and any carrier at the band edge of 4H-SiC, in eV", "methods_and_checks": ["Plane-wave PAW DFT, with waves that fade out about a cutoff of 510 eV and end at 561, the one k-point (¼, ¼, ¼) and 0.01 eV of Gaussian smearing. A learned potential proposed each route, and r²SCAN and HSE06 each relaxed its ends and its elastic band, unless a member's note says otherwise. The other hybrids are single points on HSE06's path, and the other functionals on r²SCAN's. Each member has its own lowest route, so the partner atoms can differ, as well as what the series changes. A route has a start and an end. Each is this route's own local minimum, with the reactants or the products side by side, and their lowest form can lie well under it. A site alone was relaxed once from the clean stack's structure, with no search for lower forms. Against 10 measured activation energies of H₂'s reaction with dangling bonds and of the H's loss, with zero-point terms, HSE06 was 0.35 eV off on average (16% of their size). That missed our marks, but beat predicting no change between like cases. The others' mean misses were: HISS 0.36 eV (17%), r²SCAN 0.39 eV (18%). At the Si and Ge of a channel, its barriers counted from H₂ in the gas were on average 0.33 eV too low (21%), and its energies to free an H atom 0.48 eV too high (18%). Some of the measured barriers count from H₂ dissolved in the oxide, which could move that first error by 0.1 eV (6%) either way. Those are all in Si, SiGe, SiC or SiO₂, and no other material's, passivant's or step's energy was checked."], "members": [{"member": "a dangling bond on C, backed by three C (a C on a Si site of the top layer), at H183, 0.9 Å into the 4H-SiC from interface 1, the Si face, (0001), of 4H-SiC under SiO₂", "HSE06": 0.76, "HISS": 0.78, "LC-ωPBE": 0.79, "r²SCAN": 0.68, "r²SCAN+rVV10": 0.55, "RPBE": 1.05}, {"member": "a dangling bond on C, backed by three Si (a C adatom on the hollow site), at H182, 0.5 Å into the amorphous SiO₂ from interface 1, the Si face, (0001), of 4H-SiC under SiO₂", "note": "In HSE06 and r²SCAN the H that is given off ends bonded to Si171, and not as a free atom.", "HSE06": 0.52, "HISS": 0.59, "LC-ωPBE": 0.63, "r²SCAN": 0.48, "r²SCAN+rVV10": 0.37, "RPBE": 0.69}, {"member": "a dangling bond on C, backed by three Si, at H184, 0.7 Å into the 4H-SiC from interface 2, the C face, (000-1), of 4H-SiC under SiO₂", "HSE06": 0.48, "HISS": 0.54, "LC-ωPBE": 0.55, "r²SCAN": 0.42, "r²SCAN+rVV10": 0.3, "RPBE": 0.71}, {"member": "a dangling bond on C, backed by three Si, at H185, 0.8 Å into the 4H-SiC from interface 2, the C face, (000-1), of 4H-SiC under SiO₂", "HSE06": 0.65, "HISS": 0.71, "LC-ωPBE": 0.72, "r²SCAN": 0.6, "r²SCAN+rVV10": 0.48, "RPBE": 0.92}, {"member": "a dangling bond on C, backed by three Si, at H187, 0.8 Å into the 4H-SiC from interface 2, the C face, (000-1), of 4H-SiC under SiO₂", "note": "In r²SCAN another route's end, with the products placed otherwise, lies 0.27 eV under this one's, so the barrier from there is that much higher.", "HSE06": 0.8, "HISS": 0.85, "LC-ωPBE": 0.88, "r²SCAN": 0.75, "r²SCAN+rVV10": 0.64, "RPBE": 1.12}, {"member": "a dangling bond on C, backed by three Si, at H188, 0.8 Å into the 4H-SiC from interface 2, the C face, (000-1), of 4H-SiC under SiO₂", "HSE06": 0.9, "HISS": 0.95, "LC-ωPBE": 0.98, "r²SCAN": 0.87, "r²SCAN+rVV10": 0.76, "RPBE": 1.22}, {"member": "a dangling bond on C, backed by three Si, at H189, 0.8 Å into the 4H-SiC from interface 2, the C face, (000-1), of 4H-SiC under SiO₂", "note": "In r²SCAN another route's start, with the reactants placed otherwise, lies 0.62 eV under this one's, so the barrier from there is that much higher. In r²SCAN another route's end, with the products placed otherwise, lies 0.21 eV under this one's, so the barrier from there is that much higher.", "HSE06": 1.03, "HISS": 1.08, "LC-ωPBE": 1.12, "r²SCAN": 0.99, "r²SCAN+rVV10": 0.89, "RPBE": 1.32}], "agreement": {"margin": 0.05, "all methods": {"on_each_member's_sign": {"agree": 7, "disagree": 0}, "on_each_pair's_order": {"agree": 19, "disagree": 0, "too_close_to_tell": 2}}, "HISS against HSE06": {"on_each_member's_sign": {"agree": 7, "disagree": 0}, "on_each_pair's_order": {"agree": 19, "disagree": 0, "too_close_to_tell": 2}, "mean_difference": 0.0514, "mean_absolute_difference_as_percent_of_the_mean_size": 7.0, "mean_absolute_difference_in_changes_between_members_as_percent_of_their_mean_size": 7.0}, "LC-ωPBE against HSE06": {"on_each_member's_sign": {"agree": 7, "disagree": 0}, "on_each_pair's_order": {"agree": 19, "disagree": 0, "too_close_to_tell": 2}, "mean_difference": 0.0757, "mean_absolute_difference_as_percent_of_the_mean_size": 10.3, "mean_absolute_difference_in_changes_between_members_as_percent_of_their_mean_size": 11.3}, "r²SCAN against HSE06": {"on_each_member's_sign": {"agree": 7, "disagree": 0}, "on_each_pair's_order": {"agree": 19, "disagree": 0, "too_close_to_tell": 2}, "mean_difference": -0.05, "mean_absolute_difference_as_percent_of_the_mean_size": 6.8, "mean_absolute_difference_in_changes_between_members_as_percent_of_their_mean_size": 7.8}, "r²SCAN+rVV10 against HSE06": {"on_each_member's_sign": {"agree": 7, "disagree": 0}, "on_each_pair's_order": {"agree": 19, "disagree": 0, "too_close_to_tell": 2}, "mean_difference": -0.164, "mean_absolute_difference_as_percent_of_the_mean_size": 22.4, "mean_absolute_difference_in_changes_between_members_as_percent_of_their_mean_size": 12.1}, "RPBE against HSE06": {"on_each_member's_sign": {"agree": 7, "disagree": 0}, "on_each_pair's_order": {"agree": 19, "disagree": 0, "too_close_to_tell": 2}, "mean_difference": 0.27, "mean_absolute_difference_as_percent_of_the_mean_size": 36.8, "mean_absolute_difference_in_changes_between_members_as_percent_of_their_mean_size": 25.4}}}, {"quantity": "the reaction energy between the separated reactants and products, in eV", "methods_and_checks": ["Plane-wave PAW DFT, with waves that fade out about a cutoff of 510 eV and end at 561, the one k-point (¼, ¼, ¼) and 0.01 eV of Gaussian smearing. A learned potential proposed each route, and r²SCAN and HSE06 each relaxed its ends and its elastic band, unless a member's note says otherwise. The other hybrids are single points on HSE06's path, and the other functionals on r²SCAN's. Each member has its own lowest route, so the partner atoms can differ, as well as what the series changes. A route has a start and an end. Each is this route's own local minimum, with the reactants or the products side by side, and their lowest form can lie well under it. A site alone was relaxed once from the clean stack's structure, with no search for lower forms. Against 10 measured activation energies of H₂'s reaction with dangling bonds and of the H's loss, with zero-point terms, HSE06 was 0.35 eV off on average (16% of their size). That missed our marks, but beat predicting no change between like cases. The others' mean misses were: HISS 0.36 eV (17%), r²SCAN 0.39 eV (18%). At the Si and Ge of a channel, its barriers counted from H₂ in the gas were on average 0.33 eV too low (21%), and its energies to free an H atom 0.48 eV too high (18%). Some of the measured barriers count from H₂ dissolved in the oxide, which could move that first error by 0.1 eV (6%) either way. Those are all in Si, SiGe, SiC or SiO₂, and no other material's, passivant's or step's energy was checked."], "members": [{"member": "a dangling bond on C, backed by three C (a C on a Si site of the top layer), at H183, 0.9 Å into the 4H-SiC from interface 1, the Si face, (0001), of 4H-SiC under SiO₂", "HSE06": 0.45, "HISS": 0.39, "LC-ωPBE": 0.34, "r²SCAN": 0.61, "r²SCAN+rVV10": 0.57, "RPBE": 0.7}, {"member": "a dangling bond on C, backed by three Si (a C adatom on the hollow site), at H182, 0.5 Å into the amorphous SiO₂ from interface 1, the Si face, (0001), of 4H-SiC under SiO₂", "note": "In HSE06 and r²SCAN the H that is given off ends bonded to Si171, and not as a free atom.", "HSE06": -0.12, "HISS": -0.16, "LC-ωPBE": -0.2, "r²SCAN": 0.08, "r²SCAN+rVV10": 0.04, "RPBE": 0.14}, {"member": "a dangling bond on C, backed by three Si, at H184, 0.7 Å into the 4H-SiC from interface 2, the C face, (000-1), of 4H-SiC under SiO₂", "HSE06": 0.08, "HISS": 0.05, "LC-ωPBE": -0.02, "r²SCAN": 0.26, "r²SCAN+rVV10": 0.21, "RPBE": 0.32}, {"member": "a dangling bond on C, backed by three Si, at H185, 0.8 Å into the 4H-SiC from interface 2, the C face, (000-1), of 4H-SiC under SiO₂", "HSE06": 0.1, "HISS": 0.07, "LC-ωPBE": 0.01, "r²SCAN": 0.29, "r²SCAN+rVV10": 0.25, "RPBE": 0.37}, {"member": "a dangling bond on C, backed by three Si, at H187, 0.8 Å into the 4H-SiC from interface 2, the C face, (000-1), of 4H-SiC under SiO₂", "note": "In r²SCAN another route's end, with the products placed otherwise, lies 0.27 eV under this one's, so the barrier from there is that much higher.", "HSE06": 0.16, "HISS": 0.12, "LC-ωPBE": 0.06, "r²SCAN": 0.34, "r²SCAN+rVV10": 0.3, "RPBE": 0.45}, {"member": "a dangling bond on C, backed by three Si, at H188, 0.8 Å into the 4H-SiC from interface 2, the C face, (000-1), of 4H-SiC under SiO₂", "HSE06": 0.12, "HISS": 0.08, "LC-ωPBE": 0.04, "r²SCAN": 0.32, "r²SCAN+rVV10": 0.28, "RPBE": 0.44}, {"member": "a dangling bond on C, backed by three Si, at H189, 0.8 Å into the 4H-SiC from interface 2, the C face, (000-1), of 4H-SiC under SiO₂", "note": "In r²SCAN another route's start, with the reactants placed otherwise, lies 0.62 eV under this one's, so the barrier from there is that much higher. In r²SCAN another route's end, with the products placed otherwise, lies 0.21 eV under this one's, so the barrier from there is that much higher.", "HSE06": 0.14, "HISS": 0.1, "LC-ωPBE": 0.05, "r²SCAN": 0.33, "r²SCAN+rVV10": 0.29, "RPBE": 0.42}], "agreement": {"margin": 0.05, "all methods": {"on_each_member's_sign": {"agree": 2, "disagree": 1, "too_close_to_tell": 4}, "on_each_pair's_order": {"agree": 12, "disagree": 0, "too_close_to_tell": 9}}, "HISS against HSE06": {"on_each_member's_sign": {"agree": 6, "disagree": 0, "too_close_to_tell": 1}, "on_each_pair's_order": {"agree": 12, "disagree": 0, "too_close_to_tell": 9}, "mean_difference": -0.04, "mean_absolute_difference_as_percent_of_the_mean_size": 23.9, "mean_absolute_difference_in_changes_between_members_as_percent_of_their_mean_size": 5.8}, "LC-ωPBE against HSE06": {"on_each_member's_sign": {"agree": 3, "disagree": 0, "too_close_to_tell": 4}, "on_each_pair's_order": {"agree": 13, "disagree": 0, "too_close_to_tell": 8}, "mean_difference": -0.0929, "mean_absolute_difference_as_percent_of_the_mean_size": 55.6, "mean_absolute_difference_in_changes_between_members_as_percent_of_their_mean_size": 7.3}, "r²SCAN against HSE06": {"on_each_member's_sign": {"agree": 6, "disagree": 1}, "on_each_pair's_order": {"agree": 13, "disagree": 0, "too_close_to_tell": 8}, "mean_difference": 0.186, "mean_absolute_difference_as_percent_of_the_mean_size": 111.1, "mean_absolute_difference_in_changes_between_members_as_percent_of_their_mean_size": 8.9}, "r²SCAN+rVV10 against HSE06": {"on_each_member's_sign": {"agree": 6, "disagree": 0, "too_close_to_tell": 1}, "on_each_pair's_order": {"agree": 13, "disagree": 0, "too_close_to_tell": 8}, "mean_difference": 0.144, "mean_absolute_difference_as_percent_of_the_mean_size": 86.3, "mean_absolute_difference_in_changes_between_members_as_percent_of_their_mean_size": 9.9}, "RPBE against HSE06": {"on_each_member's_sign": {"agree": 6, "disagree": 1}, "on_each_pair's_order": {"agree": 14, "disagree": 0, "too_close_to_tell": 7}, "mean_difference": 0.273, "mean_absolute_difference_as_percent_of_the_mean_size": 163.2, "mean_absolute_difference_in_changes_between_members_as_percent_of_their_mean_size": 17.8}}}]}